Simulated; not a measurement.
{"series": "CH3C(O)CHCHCHCH* → CH2C(O)CHCHCHCH* + H*, on the clean faces of conductors", "what_changes": "the face", "about": "These values are gathered from the members' own records, and the series may have further members that aren't given here. A pair of members is compared in the methods that have both. The methods disagree on it if two put it in opposite orders, each by more than any stated margin, and it's otherwise too close to tell if one is within that margin. Signs are counted likewise. A percentage is null where the mean size is within the margin. Agreement between methods doesn't show that they're right.", "quantities": [{"quantity": "the reaction's energy, in eV", "methods_and_checks": ["Plane-wave PAW DFT. rev-vdW-DF2 made the structures and vibrations, from starts that learned potentials proposed, and r²SCAN+rVV10, optB88-vdW and RPBE are single points on those structures. optB88-vdW is close kin to rev-vdW-DF2, so their agreement shows little, and RPBE has no dispersion, so it binds large fragments too weakly. A star marks what is adsorbed. Each fragment is alone in its cell on a clean face, where a film that grows is crowded and rough. Energies are electronic, with no zero-point energy unless they say so. Against 9 binding energies of H, O and small molecules on Ru, Rh and Ir, derived from measurements, the mean absolute error was 0.33 eV (29% of the mean size) in rev-vdW-DF2, 0.49 (43%) in r²SCAN+rVV10, 0.33 (29%) in optB88-vdW and 0.29 (25%) in RPBE. In rev-vdW-DF2, all of them were too strong. RPBE's error is mostly that of NH₃ and two alkanes, which it binds too weakly or not at all. In rev-vdW-DF2, 7 differences between them of over 0.2 eV (0.61 on average) were 25% off, and 100% had the right sign. So rev-vdW-DF2 missed our pass mark (0.2 eV and 25%, with differences under 50% off and 85% right in sign). Trends between faces are barely tested. No measured case had a halogen, a precursor or a large ligand, or was on Mo or a compound."], "members": [{"member": "Ir(211)", "rev-vdW-DF2": -0.64, "r²SCAN+rVV10": -0.83, "optB88-vdW": -0.61, "RPBE": -0.39}, {"member": "Pt(111)", "rev-vdW-DF2": -0.1, "r²SCAN+rVV10": -0.22, "optB88-vdW": 0.01, "RPBE": 0.16}, {"member": "Rh(111)", "rev-vdW-DF2": -0.27, "r²SCAN+rVV10": -0.33, "optB88-vdW": -0.2, "RPBE": -0.13}], "agreement": {"margin": 0.05, "all methods but RPBE": {"on_each_member's_sign": {"agree": 2, "disagree": 0, "too_close_to_tell": 1}, "on_each_pair's_order": {"agree": 3, "disagree": 0}}, "all methods": {"on_each_member's_sign": {"agree": 2, "disagree": 1}, "on_each_pair's_order": {"agree": 3, "disagree": 0}}, "r²SCAN+rVV10 against rev-vdW-DF2": {"on_each_member's_sign": {"agree": 3, "disagree": 0}, "on_each_pair's_order": {"agree": 3, "disagree": 0}, "mean_difference": -0.123, "mean_absolute_difference_as_percent_of_the_mean_size": 36.6, "mean_absolute_difference_in_changes_between_members_as_percent_of_their_mean_size": 24.1}, "optB88-vdW against rev-vdW-DF2": {"on_each_member's_sign": {"agree": 2, "disagree": 0, "too_close_to_tell": 1}, "on_each_pair's_order": {"agree": 3, "disagree": 0}, "mean_difference": 0.07, "mean_absolute_difference_as_percent_of_the_mean_size": 20.8, "mean_absolute_difference_in_changes_between_members_as_percent_of_their_mean_size": 14.8}, "RPBE against rev-vdW-DF2": {"on_each_member's_sign": {"agree": 2, "disagree": 1}, "on_each_pair's_order": {"agree": 3, "disagree": 0}, "mean_difference": 0.217, "mean_absolute_difference_as_percent_of_the_mean_size": 64.4, "mean_absolute_difference_in_changes_between_members_as_percent_of_their_mean_size": 22.2}}}, {"quantity": "the barrier, as the rise from the reactants to the highest of them, the top and the products, in eV", "methods_and_checks": ["Plane-wave PAW DFT. rev-vdW-DF2 made the structures and vibrations, from starts that learned potentials proposed, and r²SCAN+rVV10, optB88-vdW and RPBE are single points on those structures. optB88-vdW is close kin to rev-vdW-DF2, so their agreement shows little, and RPBE has no dispersion, so it binds large fragments too weakly. A star marks what is adsorbed. Each fragment is alone in its cell on a clean face, where a film that grows is crowded and rough. Energies are electronic, with no zero-point energy unless they say so. Against 15 barriers of small molecules on Ru, Rh, Ir and NiAl, derived from measurements (three are those of functionals that match molecular beams, one of them RPBE), the mean absolute error was 0.41 eV (46% of the mean size) in rev-vdW-DF2, 0.50 (55%) in r²SCAN+rVV10, 0.35 (39%) in optB88-vdW and 0.16 (18%) in RPBE. On average rev-vdW-DF2 put the 7 from the gas 0.56 eV (77%) too low, the 5 splittings on the surface 0.29 eV (31%) too low and the 3 recombinations 0.28 eV (22%) too high. In rev-vdW-DF2, 29 differences between them of over 0.2 eV (0.87 on average) were 58% off, and 86% had the right sign. So rev-vdW-DF2 missed our pass mark (0.2 eV and 25%, with differences under 50% off and 85% right in sign). RPBE met it. Trends between faces are barely tested. No measured case had a halogen, a precursor or a large ligand, or was on Mo or a silicide."], "members": [{"member": "Ir(211)", "rev-vdW-DF2": 0.45, "r²SCAN+rVV10": 0.32, "optB88-vdW": 0.55, "RPBE": 0.71}, {"member": "Pt(111)", "rev-vdW-DF2": 0.84, "r²SCAN+rVV10": 0.81, "optB88-vdW": 0.96, "RPBE": 1.08}, {"member": "Rh(111)", "rev-vdW-DF2": 0.49, "r²SCAN+rVV10": 0.45, "optB88-vdW": 0.6, "RPBE": 0.61}], "agreement": {"margin": 0.05, "all methods but RPBE": {"on_each_member's_sign": {"agree": 3, "disagree": 0}, "on_each_pair's_order": {"agree": 2, "disagree": 0, "too_close_to_tell": 1}}, "all methods": {"on_each_member's_sign": {"agree": 3, "disagree": 0}, "on_each_pair's_order": {"agree": 2, "disagree": 1}}, "r²SCAN+rVV10 against rev-vdW-DF2": {"on_each_member's_sign": {"agree": 3, "disagree": 0}, "on_each_pair's_order": {"agree": 2, "disagree": 0, "too_close_to_tell": 1}, "mean_difference": -0.0667, "mean_absolute_difference_as_percent_of_the_mean_size": 11.2, "mean_absolute_difference_in_changes_between_members_as_percent_of_their_mean_size": 25.6}, "optB88-vdW against rev-vdW-DF2": {"on_each_member's_sign": {"agree": 3, "disagree": 0}, "on_each_pair's_order": {"agree": 2, "disagree": 0, "too_close_to_tell": 1}, "mean_difference": 0.11, "mean_absolute_difference_as_percent_of_the_mean_size": 18.5, "mean_absolute_difference_in_changes_between_members_as_percent_of_their_mean_size": 5.1}, "RPBE against rev-vdW-DF2": {"on_each_member's_sign": {"agree": 3, "disagree": 0}, "on_each_pair's_order": {"agree": 2, "disagree": 0, "too_close_to_tell": 1}, "mean_difference": 0.207, "mean_absolute_difference_as_percent_of_the_mean_size": 34.8, "mean_absolute_difference_in_changes_between_members_as_percent_of_their_mean_size": 35.9}}}]}